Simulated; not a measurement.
{"material": "amorphous Si₁₅Ge₆Se₅₄Te₂₅", "family": "infrared chalcogenide glasses", "design": {"base": "Se", "second": "Ge", "second_percent": 6, "third": "Si", "third_percent": 15, "fourth": "Te", "fourth_percent": 25}, "nominal_atomic_percent": {"Ge": 6.0, "Se": 54.0, "Si": 15.0, "Te": 25.0}, "method": "One cell of this glass, which learned potentials quenched from the melt and DFT then relaxed. One cell's values scatter about the glass's. The melts were cooled under a load, which was chosen to bring six trial glasses near their measured densities. So fast a quench leaves more disorder than a real glass has, and the composition may really crystallise or unmix. VASP then calculated the cells in r²SCAN+rVV10 at one k-point, without spin. A cell counts as relaxed if no force is over 0.15 eV/Å. A learned potential proposes how the ions follow a strain or a field, and directions in which it slides are pinned. That can leave one cell's modulus a fifth too high. The moduli are Voigt's averages, an upper bound. Neighbours are counted within 0.4 Å of the sum of their covalent radii but not across four-membered rings, and their means are over the atoms. The mean bond length averages each kind of bond's median. The formation energy is from the elements' crystals and molecules, whose runs had their own cutoff and k-meshes, with no correction. The electrons' responses are plain r²SCAN's. The spectrum is of independent electrons on a finer mesh, with the empty bands raised by HSE06's shift. Tauc's line is fitted where α is 100,000 to 400,000 per cm. The index is at 1550 nm, from that spectrum alone. The index leaves out the defects' absorption, below the Tauc gap or under 0.25 eV in r²SCAN. A nearly gapless cell's index can be a fifth from the others'.", "check_against_measurements": {"summary": "Against measurements on chalcogenide films and glasses, this method's mean error, and its root-mean-square error in a change, were: density 3% low and 4% (32 cases, and 1 with no value); Young's modulus 14% low and 20% (32 cases); index 7% high and 11% (18 cases); dielectric constant κ 4% high and 24% (8 cases, and 2 with no value); Tauc gap 22% low and 29% (27 cases). Over amorphous materials of all sorts, they were 1% high and 2% for 50 bond lengths, and 1% high and 13% for 53 coordination numbers. Between like materials the Tauc gap did no better than predicting no change. There were too few cases to judge dielectric constant κ. No formation energy or thermal conductivity was compared.", "properties": {"density": {"bar": "met", "least_change_taken_as_resolved": "10%"}, "Young's modulus": {"bar": "missed, with an error in a change of 20%, against a bar of 13% and 44% for predicting no change", "least_change_taken_as_resolved": "22%"}, "refractive index": {"bar": "missed, with an error in a change of 11%, against a bar of 3.5% and 22% for predicting no change", "least_change_taken_as_resolved": "13%"}, "mean bond length": {"bar": "missed, with an error in a change of 2.7% among films, against a bar of 2% and 22% for predicting no change", "least_change_taken_as_resolved": "4%"}, "mean coordination number": {"bar": "missed, with an error in a change of 13% (15% among films), against a bar of 10% and 69% for predicting no change", "least_change_taken_as_resolved": "17%"}}, "failed": {"Tauc gap, between like materials": "an error in a change of 29%, against a bar of 9% and 24% for predicting no change"}}, "atoms_in_the_cell": {"Ge": 6, "Se": 54, "Si": 15, "Te": 25}, "density_g_per_cm3": 4.222, "youngs_modulus_gpa": 13.206, "mean_coordination": 2.42, "mean_bond_length_angstrom": 2.42, "formation_energy_ev_per_atom": -0.192, "static_dielectric_constant": 10.007, "refractive_index": 2.67, "tauc_gap_ev": 1.329, "bulk_modulus_gpa": 11.816, "shear_modulus_gpa": 5.026, "electronic_dielectric_constant": 6.902, "hse06_gap_between_levels_at_gamma_ev": 1.574, "failures": [], "structure_from_the_learned_potential": {"cubic_cell_side_angstrom": 14.876, "positions_angstrom": {"Ge": [[0.063, 0.383, 0.482], [3.172, 5.735, 3.577], [4.16, 8.06, 10.111], [10.211, 13.425, 6.605], [7.346, 0.302, 7.1], [0.212, 2.951, 12.634]], "Se": [[1.825, 7.957, 10.25], [13.821, 7.176, 1.558], [10.364, 7.354, 0.626], [4.813, 7.888, 7.808], [14.231, 4.573, 14.055], [8.365, 7.85, 8.918], [8.534, 4.497, 13.677], [5.521, 9.838, 10.975], [9.033, 1.826, 6.276], [5.662, 1.329, 8.352], [8.425, 9.196, 2.832], [8.319, 13.238, 8.035], [13.923, 12.666, 4.084], [12.643, 0.685, 0.054], [1.035, 10.401, 6.511], [6.612, 10.799, 5.434], [2.554, 12.889, 4.127], [4.589, 9.34, 2.531], [5.32, 1.075, 1.365], [5.787, 11.257, 14.334], [2.776, 12.147, 12.344], [10.874, 4.922, 8.216], [0.625, 0.926, 2.723], [1.557, 7.24, 4.519], [11.839, 11.899, 7.303], [14.684, 9.366, 13.37], [5.991, 14.51, 5.244], [9.025, 7.032, 5.574], [6.645, 12.484, 2.345], [8.144, 1.365, 11.067], [5.384, 6.143, 10.833], [2.813, 0.192, 10.175], [1.488, 1.228, 13.677], [6.064, 13.153, 10.638], [3.455, 11.682, 8.657], [12.057, 6.895, 8.914], [6.616, 7.537, 14.743], [7.169, 4.693, 7.924], [4.35, 1.309, 11.633], [14.654, 11.218, 9.98], [9.09, 10.292, 14.06], [11.025, 0.755, 6.949], [1.11, 9.874, 1.904], [9.528, 13.177, 4.326], [1.853, 4.14, 11.336], [2.581, 3.45, 3.563], [0.762, 12.97, 0.647], [2.63, 6.288, 1.298], [0.648, 13.792, 7.353], [13.991, 3.937, 2.54], [11.19, 2.873, 12.28], [3.353, 8.768, 13.868], [5.263, 6.166, 4.585], [12.316, 10.62, 1.074]], "Si": [[5.145, 9.236, 0.312], [14.134, 9.291, 0.744], [8.979, 6.053, 7.635], [11.074, 9.311, 14.541], [8.461, 8.607, 0.641], [7.295, 12.784, 4.505], [6.508, 10.362, 3.195], [6.191, 0.556, 10.469], [1.202, 11.779, 8.327], [6.394, 6.616, 8.857], [0.795, 12.422, 5.507], [0.78, 13.541, 2.851], [1.065, 7.609, 2.328], [4.303, 10.52, 12.75], [3.773, 13.011, 10.481]], "Te": [[9.104, 1.653, 0.492], [12.355, 8.836, 12.409], [3.651, 2.622, 5.743], [10.271, 5.22, 4.225], [10.059, 14.311, 12.037], [13.208, 2.083, 10.939], [13.636, 4.291, 4.985], [9.108, 6.137, 11.755], [6.423, 3.899, 4.109], [0.873, 6.388, 12.243], [10.676, 9.722, 6.374], [12.691, 13.154, 12.924], [14.567, 2.004, 6.223], [11.822, 2.592, 1.857], [7.513, 1.013, 2.676], [9.011, 13.863, 14.497], [11.768, 5.388, 12.461], [8.305, 4.898, 2.342], [13.828, 13.711, 10.518], [2.902, 4.553, 7.472], [12.752, 8.57, 5.162], [0.572, 3.306, 8.489], [6.223, 3.529, 13.077], [13.97, 7.344, 7.426], [4.982, 3.504, 0.639]]}}, "structure_relaxed_by_dft": {"cubic_cell_side_angstrom": 14.842, "positions_angstrom": {"Ge": [[0.203, 0.087, 0.017], [3.275, 5.698, 3.719], [4.097, 8.041, 10.19], [10.473, 13.522, 6.574], [7.581, 0.473, 7.036], [0.113, 2.839, 12.376]], "Se": [[1.757, 7.928, 10.345], [13.895, 7.037, 1.715], [10.305, 7.38, 0.534], [4.876, 7.894, 7.911], [14.201, 4.323, 13.967], [8.388, 7.654, 9.342], [7.652, 4.309, 14.059], [5.51, 9.793, 11.045], [9.255, 1.985, 6.22], [5.765, 1.374, 8.218], [8.499, 9.187, 2.919], [8.508, 13.34, 7.927], [13.918, 12.955, 3.936], [12.725, 14.833, 14.394], [0.883, 10.553, 6.3], [6.753, 10.985, 5.469], [2.573, 13.208, 4.066], [4.645, 9.568, 2.65], [5.454, 0.758, 1.394], [5.765, 11.426, 14.315], [2.786, 12.208, 12.193], [10.789, 4.807, 8.299], [0.584, 1.062, 2.156], [1.668, 7.183, 4.708], [12.067, 12.024, 7.4], [14.77, 9.314, 13.538], [6.316, 14.7, 5.063], [8.938, 7.256, 5.866], [6.945, 12.524, 2.291], [8.135, 1.402, 10.903], [5.228, 6.044, 10.908], [2.882, 0.088, 9.779], [1.443, 0.978, 13.088], [6.097, 13.046, 10.423], [3.422, 11.486, 8.502], [12.187, 6.639, 8.898], [6.575, 7.716, 14.776], [7.116, 4.678, 7.937], [4.292, 1.226, 11.425], [14.639, 11.334, 9.887], [9.146, 10.457, 14.163], [11.24, 0.91, 6.91], [1.107, 9.818, 2.159], [9.826, 13.143, 4.304], [1.776, 4.08, 11.139], [2.519, 3.453, 3.673], [1.067, 12.78, 0.569], [2.78, 6.345, 1.457], [0.738, 13.92, 7.299], [12.834, 3.499, 2.391], [11.121, 2.63, 12.245], [3.301, 8.941, 13.986], [5.339, 6.125, 4.73], [12.356, 10.529, 1.258]], "Si": [[5.137, 9.428, 0.413], [14.162, 9.182, 0.919], [8.941, 6.053, 7.801], [11.108, 9.383, 14.569], [8.463, 8.717, 0.694], [7.571, 12.872, 4.451], [6.647, 10.459, 3.248], [6.156, 0.488, 10.306], [1.182, 11.829, 8.183], [6.358, 6.543, 9.001], [0.794, 12.634, 5.395], [0.852, 13.7, 2.658], [1.152, 7.55, 2.525], [4.285, 10.614, 12.758], [3.793, 12.903, 10.249]], "Te": [[9.507, 2.067, 0.575], [12.455, 8.99, 12.473], [3.679, 2.469, 5.744], [10.152, 5.456, 4.464], [9.74, 14.365, 11.795], [13.043, 2.111, 10.634], [13.317, 4.424, 4.734], [8.595, 5.612, 11.986], [6.45, 3.875, 4.032], [0.918, 6.282, 12.262], [10.865, 9.818, 6.624], [12.772, 12.928, 12.71], [14.555, 2.214, 5.954], [11.327, 1.441, 2.694], [7.665, 1.204, 2.668], [8.913, 14.332, 14.375], [11.232, 5.131, 12.718], [8.34, 5.146, 2.45], [13.687, 13.853, 10.224], [3.057, 4.37, 7.545], [12.656, 8.519, 5.115], [0.505, 3.364, 8.327], [5.371, 3.447, 13.194], [13.923, 6.916, 7.114], [4.36, 2.98, 0.828]]}}, "run_times": ["melt and quench on a learned NEP in LAMMPS, and an anneal on PET-MAD-S 1.6, 6 runs (100 atoms): 1,095 to 1,181 s each on 4 vCPUs (AMD EPYC).", "r²SCAN+rVV10 relaxation in VASP, 6 runs (100 atoms): 438 to 1,937 s each on 16 vCPUs (AMD EPYC, Intel Xeon).", "r²SCAN response to a field in VASP, 3 runs (100 atoms): 1,223 to 3,014 s each on 16 vCPUs (AMD EPYC, Intel Xeon).", "r²SCAN+rVV10 force constants in VASP, 3 runs (100 atoms): 617 to 791 s each on 16 vCPUs (AMD EPYC, Intel Xeon).", "r²SCAN+rVV10 elastic constants in VASP, 6 runs (100 atoms): 913 to 1,259 s each on 16 vCPUs (AMD EPYC, Intel Xeon).", "HSE06 levels in VASP, 4 runs (100 atoms): 182 to 237 s each on 16 vCPUs (AMD EPYC, Intel Xeon).", "r²SCAN optical spectrum in VASP, 4 runs (100 atoms): 420 to 2,077 s each on 16 vCPUs (AMD EPYC, Intel Xeon).", "r²SCAN response to a field in VASP, with no result: 4,688 s on 16 vCPUs (AMD EPYC)."]}